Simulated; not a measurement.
{"material": "amorphous InTaO₄ on GaN", "family": "amorphous insulators on GaN and silicon carbide", "design": {"channel": "GaN", "host": "In", "guest": "Ta", "share": 0.5, "nitrogen": 0}, "what": "one cell of amorphous InTaO₄", "formula": "In18Ta18O72", "method": "Quenched from the melt with the learned potential PET-MAD, which also gave the vibrations, and relaxed with its cell in r²SCAN (our DFT code). The gap with vibrations is from one snapshot, so its difference from the gap at rest is noisy. A gap is at Γ. It passes over one filled level for every 20 anions, and up to as many empty ones that are spread over fewer than ten atoms. The optical permittivity is from r²SCAN in VASP.", "check_against_measurements": {"summary": "Barriers for holes were compared with 18 photoemission values from three groups, mostly of simple oxides on GaN. A change of insulator within one group's values was 0.63 eV off, against 1.03 eV for predicting no change, but among the metal oxides alone it was hardly better than predicting no change. Barriers for electrons failed the same check (1.6 eV off, no better than no change), and oxynitrides, the interface's own dipole and the other properties are unchecked.", "properties": {"barrier for holes": {"bar": "missed, with an error in a change of 0.63 eV, where 0.5 was allowed and predicting no change gives 1.03", "least_change_taken_as_resolved": "0.65 eV"}}, "failed": {"barrier for electrons": "an error in a change of 1.63 eV, against a bar of 0.50 and 1.60 for predicting no change"}}, "known_limit": "Against 12 measured cases on GaN and SiC, ten of this method's conduction edges were within about 0.8 eV, as often high as low. MgO's was about 3 eV too low, and that of an oxide of Al and Ti 1.5 eV too high. So a change in the barrier for electrons between insulators was no better than predicting none.", "caveats": ["By our own rule, a cell is partly crystallised if its cations' strongest Bragg peak is over half a perfect crystal's. Glassy ones have 0.15 to 0.4 of it, and some lie between.", "The hybrid's gaps of these glasses can miss those of real films by about 2 eV either way. Silica's is 9.9 eV against a measured 8.9 (Afanas'ev and Stesmans, 2000), and MgO's barriers on GaN are 2.3 eV for holes and 0.1 for electrons, against a measured 1.2 and 2.8 (Supardan and colleagues, 2019)."], "quench_ps": 15.0, "partly_crystallised": false, "density_g_cm3": 7.635, "optical_permittivity_zz": 4.315, "gap_ev": {"r2scan": 3.272, "hse06": 4.299, "dielectric_dependent_pbe0": 4.875, "dielectric_dependent_pbe0_with_vibrations": 4.681}, "cations": {"In": {"anions_around": 5.611, "median_bond_angstrom": 2.159}, "Ta": {"anions_around": 6.111, "median_bond_angstrom": 2.004}}, "largest_force_left_ev_angstrom": 0.044, "structure_from_learned_potential": {"lattice_angstrom": [[11.227, 0.0, 0.0], [0.0, 11.227, 0.0], [0.0, 0.0, 11.227]], "sites_fractional": [["O", 0.3484, 0.7711, 0.4365], ["O", 0.5953, 0.4073, 0.3396], ["O", 0.6004, 0.159, 0.4027], ["O", 0.3598, 0.0219, 0.0023], ["O", 0.3417, 0.0954, 0.6999], ["O", 0.3442, 0.861, 0.6379], ["Ta", 0.8291, 0.9385, 0.087], ["Ta", 0.3125, 0.6332, 0.3324], ["Ta", 0.6455, 0.9561, 0.8181], ["O", 0.2277, 0.4893, 0.2705], ["Ta", 0.8747, 0.3201, 0.0748], ["O", 0.7137, 0.9928, 0.2095], ["O", 0.7174, 0.1039, 0.7493], ["Ta", 0.5862, 0.7132, 0.1703], ["Ta", 0.9236, 0.4742, 0.7834], ["O", 0.7715, 0.2275, 0.9914], ["In", 0.8848, 0.7444, 0.7044], ["O", 0.1683, 0.1225, 0.277], ["O", 0.5028, 0.155, 0.1587], ["O", 0.8085, 0.3366, 0.8008], ["In", 0.3172, 0.8611, 0.0884], ["In", 0.8469, 0.1043, 0.3073], ["In", 0.7873, 0.8303, 0.3802], ["O", 0.7702, 0.4596, 0.1009], ["O", 0.9553, 0.2124, 0.4153], ["O", 0.3446, 0.376, 0.6399], ["In", 0.8551, 0.6223, 0.0383], ["O", 0.2356, 0.7318, 0.1994], ["O", 0.542, 0.2365, 0.6259], ["O", 0.9083, 0.9058, 0.2514], ["In", 0.059, 0.7973, 0.2346], ["O", 0.18, 0.1873, 0.5222], ["O", 0.0145, 0.6085, 0.1476], ["O", 0.0975, 0.4838, 0.8036], ["Ta", 0.4864, 0.8463, 0.5368], ["O", 0.6771, 0.6791, 0.3142], ["In", 0.8721, 0.155, 0.8456], ["O", 0.4941, 0.3508, 0.0606], ["O", 0.3809, 0.5894, 0.8176], ["In", 0.2306, 0.3737, 0.4844], ["O", 0.1988, 0.2455, 0.7574], ["O", 0.9462, 0.4473, 0.9663], ["O", 0.2472, 0.2289, 0.0552], ["Ta", 0.9157, 0.3441, 0.5009], ["Ta", 0.067, 0.8869, 0.9287], ["In", 0.1004, 0.1305, 0.1072], ["In", 0.343, 0.9434, 0.816], ["O", 0.5058, 0.8754, 0.8531], ["O", 0.3522, 0.327, 0.8917], ["O", 0.5729, 0.956, 0.6361], ["Ta", 0.1951, 0.7971, 0.5405], ["O", 0.0369, 0.3383, 0.1644], ["In", 0.4644, 0.4861, 0.9415], ["Ta", 0.1395, 0.1094, 0.6803], ["O", 0.8495, 0.4938, 0.4411], ["O", 0.5682, 0.4511, 0.5592], ["O", 0.7545, 0.2834, 0.552], ["O", 0.9314, 0.989, 0.9255], ["O", 0.155, 0.8961, 0.374], ["O", 0.0126, 0.2296, 0.9595], ["O", 0.7397, 0.7683, 0.1017], ["O", 0.4931, 0.157, 0.8698], ["Ta", 0.1194, 0.4829, 0.1464], ["In", 0.2002, 0.638, 0.8281], ["O", 0.3749, 0.285, 0.4041], ["O", 0.5842, 0.8827, 0.4041], ["O", 0.9794, 0.1126, 0.6988], ["O", 0.3448, 0.5283, 0.463], ["O", 0.0624, 0.45, 0.4582], ["O", 0.4566, 0.6264, 0.2566], ["O", 0.972, 0.3493, 0.6548], ["In", 0.1598, 0.3402, 0.911], ["Ta", 0.9848, 0.618, 0.477], ["O", 0.546, 0.3914, 0.7962], ["O", 0.4894, 0.8534, 0.1649], ["O", 0.1651, 0.9719, 0.5738], ["O", 0.5386, 0.6937, 0.5768], ["O", 0.7964, 0.2718, 0.2288], ["O", 0.7057, 0.9797, 0.9742], ["O", 0.2427, 0.8006, 0.9244], ["Ta", 0.3989, 0.2487, 0.7431], ["O", 0.5554, 0.615, 0.0435], ["O", 0.952, 0.8062, 0.0433], ["In", 0.6878, 0.092, 0.5633], ["O", 0.8058, 0.0016, 0.4583], ["Ta", 0.2198, 0.0503, 0.4107], ["O", 0.2134, 0.4995, 0.0108], ["O", 0.2325, 0.6652, 0.6431], ["O", 0.7544, 0.8479, 0.7708], ["O", 0.3807, 0.0155, 0.3968], ["O", 0.8538, 0.6184, 0.8516], ["Ta", 0.4118, 0.1891, 0.0186], ["In", 0.5378, 0.0181, 0.2775], ["Ta", 0.6757, 0.3651, 0.6947], ["In", 0.631, 0.3353, 0.1752], ["O", 0.8077, 0.7126, 0.5301], ["In", 0.4089, 0.5583, 0.6375], ["O", 0.9183, 0.0916, 0.1303], ["O", 0.1483, 0.6663, 0.4203], ["O", 0.9335, 0.6996, 0.3412], ["O", 0.9664, 0.5813, 0.6485], ["O", 0.1553, 0.9986, 0.8222], ["O", 0.1372, 0.9395, 0.0853], ["In", 0.6808, 0.5796, 0.4781], ["O", 0.0442, 0.7644, 0.8169], ["Ta", 0.5274, 0.3053, 0.4523], ["O", 0.0264, 0.7776, 0.5648], ["O", 0.7536, 0.5075, 0.6742]]}, "structure_after_r2scan": {"lattice_angstrom": [[11.115, 0.093, -0.054], [0.093, 11.043, -0.027], [-0.054, -0.027, 11.476]], "sites_fractional": [["O", 0.3486, 0.769, 0.4377], ["O", 0.5943, 0.4164, 0.352], ["O", 0.6137, 0.1542, 0.3986], ["O", 0.3605, 0.0054, 0.9886], ["O", 0.3386, 0.0915, 0.7015], ["O", 0.3463, 0.857, 0.6381], ["Ta", 0.8281, 0.9463, 0.0843], ["Ta", 0.3167, 0.6288, 0.3374], ["Ta", 0.6352, 0.9849, 0.8181], ["O", 0.2282, 0.4843, 0.2756], ["Ta", 0.8736, 0.3214, 0.0733], ["O", 0.7108, 0.0024, 0.2034], ["O", 0.7116, 0.1407, 0.7425], ["Ta", 0.5897, 0.7071, 0.1722], ["Ta", 0.9177, 0.4786, 0.7808], ["O", 0.7723, 0.2302, 0.9882], ["In", 0.8756, 0.7566, 0.7036], ["O", 0.1886, 0.1225, 0.2769], ["O", 0.4681, 0.1283, 0.1634], ["O", 0.8126, 0.339, 0.8047], ["In", 0.314, 0.8549, 0.0886], ["In", 0.8263, 0.1237, 0.3051], ["In", 0.7899, 0.8275, 0.3744], ["O", 0.7751, 0.4753, 0.1016], ["O", 0.9516, 0.2179, 0.41], ["O", 0.3378, 0.3773, 0.6482], ["In", 0.8566, 0.6296, 0.0283], ["O", 0.2391, 0.7259, 0.2033], ["O", 0.5353, 0.2326, 0.6223], ["O", 0.905, 0.8931, 0.2339], ["In", 0.0631, 0.7925, 0.2429], ["O", 0.1766, 0.1888, 0.5242], ["O", 0.0198, 0.6172, 0.1434], ["O", 0.0944, 0.4846, 0.8093], ["Ta", 0.4857, 0.8573, 0.5329], ["O", 0.681, 0.6726, 0.3107], ["In", 0.8768, 0.1589, 0.8453], ["O", 0.5015, 0.3354, 0.0615], ["O", 0.3831, 0.5843, 0.8185], ["In", 0.2339, 0.3724, 0.4888], ["O", 0.1916, 0.2455, 0.758], ["O", 0.9382, 0.4522, 0.9632], ["O", 0.2493, 0.2165, 0.0491], ["Ta", 0.9146, 0.3459, 0.5048], ["Ta", 0.0644, 0.8861, 0.9278], ["In", 0.101, 0.1306, 0.1164], ["In", 0.3418, 0.9336, 0.8134], ["O", 0.5166, 0.8735, 0.8363], ["O", 0.3554, 0.3129, 0.8917], ["O", 0.5724, 0.9687, 0.6282], ["Ta", 0.1969, 0.7964, 0.5412], ["O", 0.0397, 0.3428, 0.1624], ["In", 0.4597, 0.4736, 0.9426], ["Ta", 0.1341, 0.1085, 0.6809], ["O", 0.8474, 0.4952, 0.4445], ["O", 0.569, 0.4449, 0.5675], ["O", 0.7522, 0.2783, 0.5468], ["O", 0.9341, 0.0027, 0.9377], ["O", 0.1548, 0.9014, 0.376], ["O", 0.0136, 0.2314, 0.9655], ["O", 0.7303, 0.7721, 0.0969], ["O", 0.5026, 0.1359, 0.8653], ["Ta", 0.1253, 0.4862, 0.1478], ["In", 0.1989, 0.6366, 0.8202], ["O", 0.38, 0.2743, 0.4127], ["O", 0.5926, 0.8786, 0.4038], ["O", 0.9709, 0.1064, 0.6947], ["O", 0.3494, 0.5231, 0.4659], ["O", 0.0627, 0.4511, 0.4659], ["O", 0.4603, 0.6198, 0.2632], ["O", 0.9717, 0.3477, 0.6562], ["In", 0.1592, 0.3372, 0.9134], ["Ta", 0.9848, 0.6197, 0.4832], ["O", 0.5462, 0.3796, 0.7977], ["O", 0.4862, 0.8467, 0.1687], ["O", 0.1661, 0.9731, 0.5723], ["O", 0.5385, 0.6974, 0.5719], ["O", 0.7842, 0.2878, 0.2198], ["O", 0.7021, 0.9847, 0.9695], ["O", 0.2397, 0.7941, 0.9249], ["Ta", 0.3977, 0.2454, 0.7407], ["O", 0.5549, 0.5894, 0.06], ["O", 0.9389, 0.807, 0.0225], ["In", 0.7117, 0.0806, 0.5651], ["O", 0.8199, 0.0002, 0.4461], ["Ta", 0.2253, 0.0534, 0.4154], ["O", 0.2231, 0.4898, 0.017], ["O", 0.2339, 0.6604, 0.6414], ["O", 0.7662, 0.8992, 0.7534], ["O", 0.3889, 0.0043, 0.4213], ["O", 0.8428, 0.6277, 0.8432], ["Ta", 0.4139, 0.1733, 0.0179], ["In", 0.5379, 0.0125, 0.2829], ["Ta", 0.6752, 0.3469, 0.6976], ["In", 0.628, 0.3929, 0.1788], ["O", 0.8059, 0.7162, 0.5306], ["In", 0.4147, 0.5593, 0.6391], ["O", 0.9168, 0.1035, 0.1407], ["O", 0.1495, 0.667, 0.422], ["O", 0.9347, 0.6982, 0.3463], ["O", 0.964, 0.587, 0.6504], ["O", 0.1501, 0.9966, 0.8186], ["O", 0.1338, 0.9338, 0.0857], ["In", 0.6771, 0.579, 0.4842], ["O", 0.042, 0.7682, 0.8116], ["Ta", 0.5353, 0.2987, 0.4553], ["O", 0.0274, 0.7809, 0.5648], ["O", 0.7562, 0.4941, 0.6721]]}, "run_times": ["r²SCAN and HSE06 on the channel's crystal in our DFT code (4 atoms): 11 s on 16 vCPUs (Intel Xeon).", "melt, quench and vibrations of the glass with PET-MAD, 6 runs (108 atoms): 1,815 to 2,124 s each on 4 vCPUs (AMD EPYC).", "r²SCAN relaxation of the glass in our DFT code, 6 runs (108 atoms): 241 to 476 s each on 16 vCPUs (AMD EPYC).", "levels of the glass in our DFT code, once with HSE06 and twice with dielectric-dependent PBE0, 6 runs (108 atoms): 308 to 527 s each on 16 vCPUs (AMD EPYC, Intel Xeon).", "melt and quench of the insulator on the channel with PET-MAD, 10 runs (285 atoms): 1,039 to 3,995 s each on 16 vCPUs (AMD EPYC).", "r²SCAN relaxation of the stack in our DFT code, 10 runs (375 atoms): 354 to 911 s each on 16 vCPUs (AMD EPYC, Intel Xeon)."]}